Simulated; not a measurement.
{"formula": "KGeO(PO4)", "space_group": "Pna2_1", "property": "orbital make-up of the electronic states", "method": {"name": "r²SCAN, with Löwdin's projections of the states", "program": "our DFT code", "known_error": "In our tests on 61 crystals, our DFT code and VASP agreed within 0.05 eV on a centre and 1 point on a share nine times in ten, but another choice of orbitals often changes a share by 10 to 60% of itself, and typically moves a centre by 0.1 eV, or by 0.3 for an early metal's d and 0.7 for a metal's p."}, "notes": ["Our DFT code projects the states on free atoms' orbitals, made orthogonal by Löwdin's method, and our own script averages over energy, so counts and shares are approximate.", "A shell's centre is the mean energy of the middle 80% of its filled states, over all its element's atoms, and its marks are the means around their 10% and 90% points. Its count includes its share of the bonds, so a formally empty shell has one too.", "What a shell has below the lowest energy that is counted, as in the 2s bands of N, O and F, is left out, so its count can be short.", "Energies are from the valence-band top, and states are counted down to −12 eV, or −17 for K 3p and Ge 4s. A shell may have gaps between its marks, so its centre is a mean and needn't be a level. Weight in a distant band can pull a mark far out, and the centre too.", "The shares of the highest filled and the lowest empty state are means over any states that are degenerate with them. Those within 0.3 eV can differ, since a flatter band nearby can outweigh that state.", "The remaining notes are on the crystal's structure and ground state.", "The gap in r²SCAN is typically 20 to 30% too narrow, by our tests."], "caution": "Some of these results are doubtful; see the notes after them.", "values": {"filled_shells": {"K 3p": {"electrons_per_atom": 6.0, "centre_eV": -11.06, "lower_mark_eV": -11.2, "upper_mark_eV": -11.0}, "Ge 4s": {"electrons_per_atom": 0.6, "centre_eV": -8.4, "lower_mark_eV": -9.9, "upper_mark_eV": -4.2}, "Ge 4p": {"electrons_per_atom": 1.0, "centre_eV": -5.54, "lower_mark_eV": -8.6, "upper_mark_eV": -2.4}, "P 3p": {"electrons_per_atom": 1.1, "centre_eV": -5.48, "lower_mark_eV": -7.8, "upper_mark_eV": -3.0}, "O 2p": {"electrons_per_atom": 5.1, "centre_eV": -2.87, "lower_mark_eV": -7.1, "upper_mark_eV": -0.6}}, "shares_within_0.3_eV_of_the_valence_band_top_percent": {"O 2p": 96, "Ge 4p": 1, "the rest": 2}, "shares_within_0.3_eV_of_the_conduction_band_bottom_percent": {"Ge 4s": 37, "O 2p": 16, "the rest": 46}, "shares_of_the_highest_filled_state_percent": {"O 2p": 97, "the rest": 2}, "shares_of_the_lowest_empty_state_percent": {"Ge 4s": 36, "O 2p": 14, "the rest": 50}}, "structure": {"cell": {"a": 12.619, "b": 6.305, "c": 10.069}, "sites": [["K", "4a", 0.1087, 0.1889, 0], ["K", "4a", 0.1192, 0.779, 0.253], ["Ge", "4a", 0.1294, 0.498, 0.5641], ["Ge", "4a", 0.2489, 0.754, 0.8131], ["P", "4a", 0.0024, 0.6668, 0.8144], ["P", "4a", 0.1799, 0.0037, 0.5623], ["O", "4a", 0.0141, 0.4831, 0.4336], ["O", "4a", 0.0172, 0.5262, 0.6899], ["O", "4a", 0.0986, 0.812, 0.837], ["O", "4a", 0.0957, 0.1933, 0.2912], ["O", "4a", 0.1098, 0.1961, 0.5934], ["O", "4a", 0.109, 0.8115, 0.5323], ["O", "4a", 0.2235, 0.4668, 0.4302], ["O", "4a", 0.2298, 0.5465, 0.6881], ["O", "4a", 0.243, 0.46, 0.1773], ["O", "4a", 0.2456, 0.5413, 0.9432]], "relaxed_in": "r²SCAN", "starting_structure": "a measured one from the Crystallography Open Database"}, "ground_state": {"method": "r²SCAN", "program": "our DFT code", "energy_above_hull_meV_per_atom": 0, "magnetic_order": "none"}, "notes_on_the_results": {"notes": ["The highest energy at which K 3p holds most of the states is −10.91 eV, and the next band begins 0.65 eV above that.", "The rest of the states lies in shells that aren't named, such as most elements' outer s, or in no orbital, as between the atoms. At the conduction-band bottom it is so large that the named shells are a poor description. Most metals' empty p shells aren't projected on, so their neighbours' counts and shares take in part of that weight."]}, "run_times": {"this_property": ["Our DFT code, r²SCAN single point with density of states (64 atoms, 36 k-points, 270-point k-mesh for the density of states): 7.8 min on 16 vCPUs (AMD EPYC)."]}}